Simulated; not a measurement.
{"formula": "La2Nb3O8S2", "space_group": "Pnnm", "property": "effective masses", "method": {"name": "r²SCAN without spin–orbit coupling or phonons, as the bare bands' conductivity masses, averaged over each edge's carriers at 300 K", "program": "The DFT code and BoltzTraP2 26.3.1"}, "notes": ["A carrier's mass is the harmonic mean over directions.", "The distance to the next band is the least at one k-point, among the states within 0.1 eV of the edge.", "Values are capped at 50 mₑ. A heavier mass is only rough, and the interpolation's noise can make it far too light.", "Coordinates of k are in the reciprocal axes of the conventional cell."], "caution": "Some of these results are doubtful; see the notes after them.", "values": {"electron_mass_mₑ": 1.4, "electron_masses_by_direction_mₑ": {"along c": 0.61, "along a": 2.8, "along b": 7.5}, "electron_density_of_states_mass_mₑ": 1.9, "effective_density_of_conduction_states_at_300_K_per_cm3": 6.4e+19, "conduction_bottom_at": "Γ", "distance_to_the_next_conduction_band_eV": 0.0, "hole_mass_mₑ": 11, "hole_masses_by_direction_mₑ": {"along c": 3.9, "along b": "over 50", "along a": "over 50"}, "hole_density_of_states_mass_mₑ": 11, "effective_density_of_valence_states_at_300_K_per_cm3": 9e+20, "valence_top_at": "near k = (0, 0.3, 0)", "distance_to_the_next_valence_band_eV": 0.0}, "structure": {"cell": {"a": 9.879, "b": 11.881, "c": 7.648}, "sites": [["La", "4g", 0.2046, 0.3385, 0], ["La", "4g", 0.2707, 0.8484, 0], ["Nb", "4e", 0, 0, 0.288], ["Nb", "8h", 0.1364, 0.5841, 0.2502], ["O", "4g", 0.1334, 0.5531, 0], ["O", "4g", 0.3496, 0.0498, 0], ["O", "8h", 0.0543, 0.3959, 0.2562], ["O", "8h", 0.1972, 0.9749, 0.2653], ["O", "8h", 0.2133, 0.7236, 0.2498], ["S", "4g", 0.0201, 0.1345, 0], ["S", "4g", 0.4816, 0.6544, 0]], "relaxed_in": "r²SCAN", "starting_structure": "a calculated one from the Materials Project"}, "ground_state": {"method": "r²SCAN", "program": "dft", "energy_above_hull_meV_per_atom": 0, "magnetic_order": "none"}, "notes_on_the_results": {"notes": ["The valence band comes within 0.02 eV of its top at Γ too.", "Holes, whose edge lies at a point near k = (0, 0.3, 0): 3.87 mₑ along c, 80 along b and 200 along a, with a harmonic mean of 10.9. Their band comes within 0.02 eV of that edge at Γ, where the gap counts as direct. Their density-of-states mass, with all bands and valleys, is 10.9 mₑ. At the edge's own wavevector, the next band lies 0.02 eV lower. Among the states within 0.1 eV of the edge, that vertical distance falls to zero.", "The gap of these bands, 0.80 eV, is well under HSE06's with spin–orbit coupling, 1.53, so their edges may be other states than the real ones, or have other shapes.", "The remaining notes are on the crystal's structure and ground state.", "At its size, the gap in r²SCAN is typically 20 to 40% too narrow, by our tests, and can be under half the real one."], "on_the_method": {"known_error": "We have no test on bands as narrow as its holes', whose masses depend strongly on the functional, and whose real carriers often hop as small polarons."}}, "run_times": {"this_property": ["r²SCAN single point with band energies, 5 runs (60 atoms, 24 k-points): from 22 s (bands at 20 k-points) to 3.7 min (bands at 112 k-points) on 16 vCPUs, summing to 13 min.", "BoltzTraP2, band interpolation and Boltzmann transport (60 atoms, 8 bands, 358 irreducible k-points): 3 s on 4 vCPUs (Intel Xeon).", "Together these used 3.5 vCPU-hours."]}}